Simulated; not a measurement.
{"formula": "SrNp(PO4)2", "space_group": "Cmce", "property": "relaxed structure and formation energy", "method": {"name": "r²SCAN+U (U = 1 eV on Np)", "program": "dft", "known_error": "On 18 oxides and halides of Np and Pu in our tests, each left out of the fit of its elements' energies, it missed measured formation enthalpies by 0.04 eV per atom on average, but, partly against estimated enthalpies, it put some halides 0.05 to 0.27 too low."}, "notes": ["A learned potential took the relaxation's first steps, and DFT finished it. No distortion of lower symmetry was looked for, except any that an order of spins or orbitals brings, so the crystal may be unstable against one.", "The values with spin–orbit coupling rest on a further run, with no atom moved and the spins started along c. All the others leave it out.", "The hull is built from a list of measured and predicted phases of these elements, in the same method. Most of those were relaxed by a learned potential and then loosely by DFT, which in a few left the potential's cell as it was.", "The energies of the metals with a U, and of O₂, F₂ and Cl₂, each have a shift that is fitted to measured formation enthalpies.", "A label such as P1 counts that element's sites, in the structure's order.", "The formation energy is relative to fcc Sr (ferromagnetic in r²SCAN, unlike the real metal; the moments lower that metal by about 8 meV per Sr atom), Np's fitted energy, black P (measured enthalpies usually start from red P or else from white P, which lies higher) and O₂'s fitted energy.", "Our list of phases has no other structure of this formula, so none was compared.", "The moments on neptunium are the spins alone, without the orbital moment, which opposes the spin and is usually as large or larger. The real moments on neptunium, and their order, may be quite different, or they may vanish.", "Neptunium has no stable isotope, so this crystal is radioactive.", "The formation energy isn't corrected for spin–orbit coupling.", "In our tests on NpO₂ and PuO₂, the gap in r²SCAN+U was 0.9 to 1.4 eV too narrow (against the measured gaps in McCleskey et al., J. Appl. Phys. 113, 013515, 2013).", "With spin–orbit coupling a gap in r²SCAN+U is usually too narrow, so it needn't be nearer the real one than the gap without.", "r²SCAN+U can choose the wrong magnetic order, or give one to a crystal that really has none."], "caution": "Some of these results are doubtful; see the notes after them.", "structure": {"cell": {"a": 10.535, "b": 8.965, "c": 13.306}, "sites": [["Sr", "8e", 0.25, 0.0186, 0.25], ["Np", "8f", 0, 0.2276, 0.0925], ["P", "8d", 0.2736, 0, 0], ["P", "8f", 0, 0.1805, 0.8179], ["O", "8f", 0, 0.0086, 0.8132], ["O", "8f", 0, 0.2355, 0.9263], ["O", "16g", 0.116, 0.2368, 0.7583], ["O", "16g", 0.143, 0.0818, 0.5775], ["O", "16g", 0.1906, 0.1051, 0.0633]], "relaxed_in": "r²SCAN+U (U = 1 eV on Np)", "before_relaxation": {"source": "a calculated one from the Materials Project", "space_group": "Cmce", "cell": {"a": 10.629, "b": 9.041, "c": 13.391}, "sites": [["Sr", "8e", 0.25, 0.0189, 0.25], ["Np", "8f", 0, 0.2282, 0.0912], ["P", "8d", 0.2728, 0, 0], ["P", "8f", 0, 0.1798, 0.8172], ["O", "8f", 0, 0.0082, 0.8123], ["O", "8f", 0, 0.2339, 0.9265], ["O", "16g", 0.1159, 0.2371, 0.7576], ["O", "16g", 0.1432, 0.083, 0.5769], ["O", "16g", 0.1899, 0.104, 0.0643]]}}, "values": {"formation_energy_eV_per_atom": -3.135, "energy_above_hull_meV_per_atom": 0, "band_gap_eV": 2.22, "gap_is_direct": false, "least_direct_gap_eV": 2.25, "density_g_per_cm3": 5.44, "volume_Å3_per_atom": 13.09, "magnetic_order": "ferromagnetic", "kind_of_order_is_decided_in_this_method": false, "net_moment_μB_per_formula_unit": 3.0, "band_gap_with_spin_orbit_eV": 2.11, "dimensions_of_bonding": 3, "is_polar": false, "nearest_neighbours_Å": {"P–O": 1.52, "Np–O": 2.21, "Sr–O": 2.61}, "neighbours": {"Sr": "10 O at 2.61 to 2.78 Å", "Np": "8 O at 2.21 to 2.54 Å [NpO₈ square antiprism]", "P1 and P2": "4 O at 1.52 to 1.54 Å", "O1 and O3": "1 P at 1.54 Å, 1 Np at 2.46 to 2.54 Å and 2 Sr at 2.61 to 2.78 Å", "O2": "1 P at 1.52 Å and 1 Np at 2.21 Å", "O4 and O5": "1 P at 1.54 Å, 1 Np at 2.29 to 2.32 Å and 1 Sr at 2.68 to 2.71 Å"}, "shortest_distances_of_other_pairs_Å": {"Sr–Np": 3.85}, "lowest_mixture_of_other_formulas": [{"formula": "Np2O(PO4)2", "space_group": "Cmce", "share_of_atoms": 0.542, "formation_energy_eV_per_atom": -3.08, "structure_is_by_analogy": true}, {"formula": "Sr2P2O7", "space_group": "Pnma", "share_of_atoms": 0.458, "formation_energy_eV_per_atom": -3.117, "structure_is_from": "the Materials Project"}], "energy_above_that_mixture_meV_per_atom": -38}, "notes_on_the_results": {"notes": ["The lowest orders that were compared lie within 1 meV per magnetic atom of each other, so in this method the crystal would order only below about 10 K, if at all, unless other pairs of spins couple more strongly.", "Through its 10 O, Sr shares faces with 2 Np, edges with 2 Sr, 2 Np and 4 P, and corners with 2 Sr and 2 P. Through its 8 O, Np shares faces with 2 Sr, edges with 2 Sr and 1 P, and corners with 6 P. Through its 4 O, P1 shares edges with 2 Sr, and corners with 4 Np. Through its 4 O, P2 shares edges with 2 Sr and 1 Np, and corners with 2 Sr and 2 Np.", "The relaxed crystal is itself among the listed phases, one from the Materials Project, and the Materials Project or the COD lists a sample in its space group.", "The magnetic order is undecided, since the lowest states are too close to rank with confidence.", "The gap depends on the order: in r²SCAN+U and on the same k-points, another state, with opposed spins and no net moment, has a gap that is 0.09 eV wider.", "An order of the f orbitals shifts atoms by up to 0.03 Å, which is averaged out in the structure that is given. Before that averaging, Np has 8 O at 2.21 to 2.58 Å.", "Occupations of the f shells' natural orbitals, out of 1 for each spin, with U = 1 eV on Np: Np, majority 1.00 × 2, 0.99, 0.11, 0.10, 0.07, 0.04 and minority 0.08 × 2, 0.06, 0.05, 0.03 × 2, 0.02. These 5f orbitals are found without spin–orbit coupling, which would mix them, so the real states are combinations of them.", "The electrons with a U may settle in several states, and this is the lowest that a search found in this cell. The orbitals with a U have less symmetry than the starting structure, and the atoms were free to follow.", "The band gap is indirect, from the zone-boundary point k = (1, 0, 0) to Γ. Both edges of the gap belong to the majority spin. The least direct gap within one spin lies at the zone-boundary point k = (1, 0, 0). Here k is in the reciprocal axes of the conventional cell.", "Its band edges weren't searched for again with spin–orbit coupling, so its gap with that may be too wide."]}, "run_times": {"relaxation_and_ground_state": ["The learned potential PET-OMat, first guess at the structure, which DFT may not use (48 atoms): 11 s on 4 vCPUs (Intel Xeon).", "r²SCAN+U single point, 16 runs (spin-polarised): from 34 s (48 atoms, 16 k-points, light settings) to 4.6 min (48 atoms, 16 k-points) on 16 vCPUs (AMD EPYC), summing to 25 min.", "r²SCAN+U single point (48 atoms, 16 k-points, light settings): 68 s on 4 vCPUs (AMD EPYC).", "r²SCAN+U search for the lowest filling of the orbitals, 2 runs (48 atoms, 8 k-points, spin-polarised, light settings): 5.8 to 6.9 min each on 16 vCPUs (AMD EPYC).", "r²SCAN+U search for the lowest filling of the orbitals (48 atoms, 8 k-points, spin-polarised, light settings): 3.9 min on 4 vCPUs (AMD EPYC).", "r²SCAN+U relaxation, 6 runs (48 atoms, spin-polarised): from 10 min (16 k-points, 7 steps) to 23 min (72 k-points, 2 steps) on 16 vCPUs (AMD EPYC), summing to 82 min.", "r²SCAN+U single point with band energies, 3 runs (48 atoms, spin-polarised): from 2.8 min (16 k-points, bands at 11 k-points) to 9.5 min (72 k-points, bands at 40 k-points) on 16 vCPUs (AMD EPYC), summing to 20 min.", "r²SCAN+U+SOC single point with band energies (48 atoms, 16 k-points, bands at 11 k-points): 20 min on 16 vCPUs (AMD EPYC).", "Together these used 43 vCPU-hours."]}}